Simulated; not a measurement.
{"formula": "Cs3LiI4", "space_group": "Cmcm", "property": "electric field gradients and quadrupole couplings", "method": {"name": "r²SCAN+rVV10", "program": "dft", "known_error": "In our tests on 74 crystals, 83 quadrupole couplings of various elements lay typically 10% from the measured ones, and within 25% four times in five, though small ones can be far off."}, "notes": ["The gradients are for atoms at rest. Vzz is the tensor's principal value of largest size. A coupling is the size of eQVzz/h, for the isotope's tabulated quadrupole moment Q (Stone, IAEA, INDC(NDS)-0833, 2021). A site's number counts its element's sites in the structure's order.", "Spin–orbit coupling is left out, which can move the gradients at and beside I. In our tests it moved some heavy elements' by next to nothing, and Bi's in Bi₂Se₃ by over half.", "The remaining notes are on the crystal's structure and ground state.", "The gap of a halide in r²SCAN+rVV10 is typically 25 to 35% too narrow, by our tests.", "With spin–orbit coupling a gap in r²SCAN+rVV10 is usually too narrow, so it needn't be nearer the real one than the gap without."], "caution": "Some of these results are doubtful; see the notes after them.", "structure": {"cell": {"a": 5.166, "b": 33.644, "c": 9.041}, "sites": [["Cs", "4a", 0, 0, 0], ["Cs", "4c", 0, 0.1303, 0.25], ["Cs", "4c", 0, 0.7723, 0.25], ["Li", "4c", 0, 0.3701, 0.25], ["I", "4c", 0, 0.547, 0.25], ["I", "4c", 0, 0.9058, 0.25], ["I", "8f", 0, 0.3191, 0.0019]], "relaxed_in": "r²SCAN+rVV10", "starting_structure": "a calculated one from the Materials Project"}, "values": {"sites": {"Cs1": {"Vzz_1e21_V_per_m2": 2.2, "asymmetry": 0.4, "isotope": "133Cs", "quadrupole_coupling_size_MHz": 0.182, "highest_NQR_line_MHz": 0.038}, "Cs2": {"Vzz_1e21_V_per_m2": -4.26, "asymmetry": 0.03, "isotope": "133Cs", "quadrupole_coupling_size_MHz": 0.353, "highest_NQR_line_MHz": 0.076}, "Cs3": {"Vzz_1e21_V_per_m2": -2.2, "asymmetry": 0.56, "isotope": "133Cs", "quadrupole_coupling_size_MHz": 0.182, "highest_NQR_line_MHz": 0.038}, "Li": {"Vzz_1e21_V_per_m2": 0.04, "asymmetry": 0.81, "isotope": "7Li", "quadrupole_coupling_size_MHz": 0.039, "highest_NQR_line_MHz": 0.022}, "I1": {"Vzz_1e21_V_per_m2": 2.5, "asymmetry": 0.21, "Vzz_axis": "along a", "isotope": "127I", "quadrupole_coupling_size_MHz": 41.6, "highest_NQR_line_MHz": 12.4}, "I2": {"Vzz_1e21_V_per_m2": 10.5, "asymmetry": 0.46, "Vzz_axis": "along a", "isotope": "127I", "quadrupole_coupling_size_MHz": 174, "highest_NQR_line_MHz": 50.4}, "I3": {"Vzz_1e21_V_per_m2": 6.23, "asymmetry": 0.09, "Vzz_axis": "towards a neighbouring Li", "isotope": "127I", "quadrupole_coupling_size_MHz": 104, "highest_NQR_line_MHz": 31.0}}}, "ground_state": {"method": "r²SCAN+rVV10", "program": "dft", "energy_above_hull_meV_per_atom": 39, "magnetic_order": "none"}, "notes_on_the_results": {"notes": ["By Löwdin's projections, I1's p orbital along the axis of Vzz holds 1.76 electrons, and the two across it 1.81 each on average; I2's p orbital along the axis of Vzz holds 1.85 electrons, and the two across it 1.86 each on average; I3's p orbital along the axis of Vzz holds 1.82 electrons, and the two across it 1.81 each on average. These counts move charge from anions to cations, so they compare only between sites with like neighbours, and to about 0.03 electron. In our tests an imbalance of under 0.2 electron followed the gradient poorly.", "Where the asymmetry is near 1, Vzz's sign and axis say little.", "The remaining notes are on the crystal's structure and ground state.", "The crystal's relaxation began in space group P2_1/m with 16 atoms in the primitive cell, and ended within 0.03 Å of the higher symmetry of space group Cmcm."]}, "run_times": {"this_property": ["r²SCAN+rVV10 single point with electric field gradients (16 atoms, 56 k-points): 23 s on 16 vCPUs (Intel Xeon).", "r²SCAN+rVV10 single point (16 atoms, 56 k-points): 31 s on 16 vCPUs (Intel Xeon).", "Together these used 14 vCPU-minutes."]}}